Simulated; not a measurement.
{"formula": "Sb2Te3", "space_group": "R-3m", "property": "relaxed structure and ground state", "method": {"name": "r²SCAN+D3", "program": "dft", "in_general": "The crystal is relaxed with density functional theory in a plane-wave PAW code, using r²SCAN+D3, with spin. That is r²SCAN, a meta-GGA functional, with the D3(BJ) correction for dispersion forces. DFT starts from a learned potential's guess (PET-MAD or PET-OMat) where that lies near the starting structure, and from the starting structure too where the guess goes far. A few collinear magnetic orders are tried wherever a moment survives, and the relaxation keeps the starting symmetry unless such an order lowers it. All this is at 0 K, for perfectly ordered crystals, without zero-point energy, spin–orbit coupling or a Hubbard U. D3 adds an attraction between pairs of atoms, whose strength goes by their elements and their numbers of neighbours. It is used with Becke–Johnson damping and without its three-body term. D4 has one, but its pair terms differ too, since they depend on charges and have other fitted numbers. In the binding between layers, chains or molecules, that difference outweighed the triples in about half of 38 crystals that we compared. For some elements the pairs' strength can change abruptly with the number of neighbours, which put steps of up to 75 meV per atom in the energies of their measured crystals as we scaled the cells. Such steps turned up with Cr, Mn, Fe, Co, Ni, Ge, Mo, Tc, Ru, Pd, In, Sn, W, Re, Tl and Pb, though seldom with some of them.", "caveats": ["Spin–orbit coupling, which is left out, may narrow or close this gap. In our tests on 257 tellurides, pooled over methods from PBE and r²SCAN to hybrids and G₀W₀, it took 0.2 eV off the gap in the median, and up to 0.6."]}, "structure": {"cell": {"a": 4.28, "c": 30.973}, "sites": [["Sb", "6c", 0, 0, 0.3971], ["Te", "3a", 0, 0, 0], ["Te", "6c", 0, 0, 0.2149]], "relaxed_in": "r²SCAN+D3", "starting_structure": "a measured one from the Crystallography Open Database", "before_relaxation": {"space_group": "R-3m", "cell": {"a": 4.264, "c": 30.458}, "sites": [["Sb", "6c", 0, 0, 0.3988], ["Te", "3a", 0, 0, 0], ["Te", "6c", 0, 0, 0.2128]]}}, "values": {"volume_Å3_per_atom": 32.76, "density_g_per_cm3": 6.35, "formation_energy_eV_per_atom": -0.132, "band_gap_eV": 0.31, "least_direct_gap_eV": 0.31, "magnetic_order": "none"}, "measured": ["Measured at 302 K: a = 4.264 Å and c = 30.458 Å (Anderson and Krause, Acta Crystallographica B, 1974; COD 9007590). The relaxed volume is 2.5% larger. In the measured cell, the relaxed fractional coordinates put every atom within 0.07 Å of its measured place."], "notes_on_the_results": {"notes": ["Relaxed Sb₂Te₃: space group R-3m, 5 atoms in the primitive cell, 32.76 Å³ per atom, 6.35 g/cm³", "Neighbours: Sb has 6 Te (3 at 3.00 and 3 at 3.16 Å) [SbTe₆ octahedron, angles 85 to 92°]. Te1 has 6 Sb at 3.16 Å. Te2 has 3 Sb at 3.00 Å.", "The strongest bonds, judged by their lengths, form layers, and the shortest contact between those is Te–Te at 3.88 Å.", "DFT ends in this structure both from the starting structure and from a learned potential's guess.", "Formation energy: −0.132 eV per atom, from rhombohedral Sb (space group R-3m) and trigonal Te (space group P3_121).", "Magnetism: no moments survive from a start with parallel spins.", "Band gap (r²SCAN+D3): 0.31 eV, direct, at Γ. Spin–orbit coupling, which is left out, may narrow or close this gap. In our tests on 257 tellurides, pooled over methods from PBE and r²SCAN to hybrids and G₀W₀, it took 0.2 eV off the gap in the median, and up to 0.6."]}, "run_times": {"this_calculation": ["r²SCAN+D3 single point, 2 runs (5 atoms, 64 k-points, spin-polarised): 23 to 27 s each on 4 vCPUs (Intel Xeon).", "r²SCAN+D3 relaxation, 5 runs (5 atoms): from 8 s (64 k-points, 4 steps) to 1.9 min (338 k-points, 7 steps) on 4 vCPUs (Intel Xeon), summing to 3.4 min.", "r²SCAN+D3 single point with band energies, 4 runs (5 atoms, 169 k-points): from 12 s (bands at 23 k-points) to 36 s (bands at 11 k-points) on 4 vCPUs (Intel Xeon), summing to 86 s.", "s-dftd3, D3 dispersion energies at several volumes (5 atoms): 1 s on 4 vCPUs (AMD EPYC).", "Together these used 23 vCPU-minutes."]}}